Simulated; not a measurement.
{"formula": "CsRbBe2As2", "space_group": "Cm", "property": "spin–orbit splittings at the band edges", "method": {"name": "r²SCAN with spin–orbit coupling", "program": "dft", "known_error": "In our tests on 11 semiconductors with no atom heavier than tellurium, r²SCAN's split-off energies were typically 5% under the measured ones (in Carrier and Wei, arXiv:cond-mat/0403409), while its gaps are usually too narrow, and its spin splittings have had only one test against measurement (Sakano et al., arXiv:1205.3005)."}, "notes": ["The bands, and so the gap, were made self-consistent with spin–orbit coupling, with no atom moved.", "Coordinates of k are in the reciprocal axes of the conventional cell.", "The remaining notes are on the crystal's structure and ground state.", "The gap in r²SCAN+rVV10 is typically 20 to 30% too narrow, by our tests."], "values": {"r²SCAN_gap_without_the_coupling_eV": 1.96, "r²SCAN_gap_with_the_coupling_eV": 1.94, "valence_top_at": "Γ", "conduction_bottom_at": "near k = (0.29, 0.49, 0.17)", "valence_spin_splitting_meV": 0, "valence_spin_splitting_coefficient_α_eV_Å": 0.09, "conduction_spin_splitting_meV": 3}, "structure": {"cell": {"a": 13.736, "b": 3.85, "c": 6.463, "beta": 106.12}, "sites": [["Cs", "2a", 0, 0, 0], ["Rb", "2a", 0.1801, 0, 0.6195], ["Be", "2a", 0.3067, 0, 0.2298], ["Be", "2a", 0.8741, 0, 0.3879], ["As", "2a", 0.4491, 0, 0.5029], ["As", "2a", 0.7323, 0, 0.1129]], "relaxed_in": "r²SCAN+rVV10", "starting_structure": "a calculated one from the Open Quantum Materials Database"}, "ground_state": {"method": "r²SCAN+rVV10", "program": "dft", "energy_above_hull_meV_per_atom": 6, "magnetic_order": "none"}, "notes_on_the_results": {"notes": ["Without the coupling, neither edge is a threefold level that lies clear of the other bands, so no split-off energy is given.", "Spins at the valence edge: the band's two branches lie within 1 meV of each other. Near Γ they part by 2αk, with a linear coefficient α of 0.09 eV Å along [0 1 0] and next to nothing across it. The spins keep mostly to one axis, roughly along [1 0 −2]. Their component along it makes up 100% of their squared length, with each direction of k weighted by its splitting squared. Rashba's pattern makes up 51% of the spins' squared length, with the same weights.", "Spins at the conduction edge: the band's two branches lie 3.3 meV apart. The edge lies 0.171 Å⁻¹ from the zone-boundary point k = (0.5, 0.5, 0), where time reversal makes them meet, and 12 meV lower than the band there. That is more than the splitting, so the edge has been moved by something else, and no linear coefficient describes it."]}, "run_times": {"this_property": ["r²SCAN single point, 2 runs (6 atoms): 14 s (72 k-points) and 23 s (240 k-points) on 4 vCPUs (Intel Xeon).", "r²SCAN single point with band energies, 3 runs (6 atoms, 72 k-points): from 9 s (bands at 27 k-points) to 24 s (bands at 133 k-points) on 4 vCPUs (Intel Xeon), summing to 44 s.", "r²SCAN+SOC single point with band energies (6 atoms, 72 k-points, with a search for the band edges over many further k-points): 18 s on 16 vCPUs (Intel Xeon).", "Together these used 10 vCPU-minutes."]}}